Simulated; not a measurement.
{"formula": "Sc6SiTe3S2", "space_group": "C2/m", "property": "orbital make-up of the electronic states", "method": {"name": "r²SCAN, with Löwdin's projections of the states", "program": "our DFT code", "known_error": "In our tests on 61 crystals, our DFT code and VASP agreed within 0.05 eV on a centre and 1 point on a share nine times in ten, but another choice of orbitals often changes a share by 10 to 60% of itself, and typically moves a centre by 0.1 eV, or by 0.3 for an early metal's d and 0.7 for a metal's p."}, "notes": ["Our DFT code projects the states on free atoms' orbitals, made orthogonal by Löwdin's method, and our own script averages over energy, so counts and shares are approximate.", "A shell's centre is the mean energy of the middle 80% of its filled states, over all its element's atoms, and its marks are the means around their 10% and 90% points. Its count includes its share of the bonds, so a formally empty shell has one too.", "Energies are from the Fermi level, and states are counted down to −17 eV. A shell may have gaps between its marks, so its centre is a mean and needn't be a level. Weight in a distant band can pull a mark far out, and the centre too.", "Densities of states are of both spins, and are converged to about 5%, except beside narrow peaks and in dips. Those at the Fermi level are averaged over about 0.1 eV, so beside a steep edge they take in its tail.", "The rest of the states lies in shells that aren't named, such as most elements' outer s, or in no orbital, as between the atoms. Most metals' empty p shells aren't projected on, so their neighbours' counts and shares take in part of that weight.", "The d shell of Sc is wide enough to take in part of the neighbours' states, so its weight in the filled states and at the Fermi level can be too high.", "These states are calculated without spin–orbit coupling, which would split Te 5p."], "structure": {"cell": {"a": 6.769, "b": 11.721, "c": 7, "beta": 108.8}, "sites": [["Sc", "4i", 0.2613, 0, 0.7936], ["Sc", "8j", 0.2342, 0.1652, 0.2067], ["Si", "2a", 0, 0, 0], ["Te", "2d", 0, 0.5, 0.5], ["Te", "4h", 0, 0.1672, 0.5], ["S", "4g", 0, 0.3334, 0]], "relaxed_in": "r²SCAN", "starting_structure": "a calculated one from the Alexandria database"}, "values": {"filled_shells": {"Sc 3d": {"electrons_per_atom": 1.9, "centre_eV": -2.83, "lower_mark_eV": -7.6, "upper_mark_eV": -0.2}, "Si 3p": {"electrons_per_atom": 3.4, "centre_eV": -2.38, "lower_mark_eV": -4.5, "upper_mark_eV": -1.7}, "Te 5s": {"electrons_per_atom": 1.7, "centre_eV": -12.35, "lower_mark_eV": -12.9, "upper_mark_eV": -11.3}, "Te 5p": {"electrons_per_atom": 4.7, "centre_eV": -3.94, "lower_mark_eV": -5.7, "upper_mark_eV": -2.3}, "S 3p": {"electrons_per_atom": 4.8, "centre_eV": -5.45, "lower_mark_eV": -6.3, "upper_mark_eV": -4.1}}, "states_at_the_fermi_level_per_eV_per_atom": 0.47, "mean_states_per_eV_per_atom_in_ranges_from_the_fermi_level": {"−1.5 to 0 eV": 0.24, "−0.3 to 0 eV": 0.47, "0 to 0.3 eV": 0.44, "0 to 1.5 eV": 0.85}, "shares_at_the_fermi_level_percent": {"Sc 3d": 86, "Te 5p": 4, "Si 3p": 1, "S 3p": 1, "the rest": 7}, "states_at_the_fermi_level_per_eV_per_atom_of_its_element": {"Sc 3d": 0.8, "Si 3p": 0.078, "Te 5s": 0.005, "Te 5p": 0.081, "S 3p": 0.037}}, "ground_state": {"method": "r²SCAN", "program": "our DFT code", "energy_above_hull_meV_per_atom": 22, "magnetic_order": "none"}, "notes_on_the_results": {"notes": ["Within 1.5 eV of the Fermi level the density of states, per eV and atom and averaged over about 0.1 eV, is highest (1.92) at the upper end of that range. Within 1.5 eV of the Fermi level it is lowest (0.081) at −1.25 eV."]}, "run_times": {"this_property": ["Our DFT code, r²SCAN single point with density of states (12 atoms, 294 k-points, 1,440-point k-mesh for the density of states): 54 s on 16 vCPUs (AMD EPYC)."]}}